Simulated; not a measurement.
{"formula": "Ca2CdSnCl8", "space_group": "P2/m", "property": "Mössbauer parameters", "of": {"nucleus": "119Sn"}, "method": {"name": "r²SCAN+rVV10", "program": "dft", "known_error": "In our tests its isomer shifts missed 27 measured ones by 0.12 mm/s on average, and its splittings were typically a quarter off, and too large for tin(II)."}, "notes": ["The parameters are for atoms at rest. Velocities are for the γ ray of 23.87 keV. The splitting has the sign of eQVzz, for the excited level's tabulated quadrupole moment Q of −132 mb (Stone, IAEA, INDC(NDS)-0833, 2021).", "The isomer shift is against CaSnO₃ or SnO₂, from the density at the nucleus by a straight line that is fitted to the measured shifts of 27 sites. How well it ranks similar crystals hasn't been tested.", "Spin–orbit coupling is left out, which can move the gradients at and beside Sn. In our tests it moved some heavy elements' by next to nothing, and Bi's in Bi₂Se₃ by over half.", "The remaining notes are on the crystal's structure and ground state.", "The gap of a halide in r²SCAN+rVV10 is typically 25 to 35% too narrow, by our tests."], "values": {"sites": {"Sn": {"isomer_shift_mm_per_s": 4.41, "quadrupole_splitting_mm_per_s": -0.24, "Vzz_1e21_V_per_m2": 2.77, "asymmetry": 0.6, "Vzz_axis": "at 85° to its shortest bond (to Cl)"}}}, "structure": {"cell": {"a": 6.145, "b": 8.269, "c": 6.436, "beta": 89.96}, "sites": [["Ca", "2i", 0, 0.2433, 0], ["Cd", "1g", 0.5, 0, 0.5], ["Sn", "1h", 0.5, 0.5, 0.5], ["Cl", "2m", 0.2463, 0, 0.1635], ["Cl", "2n", 0.2356, 0.5, 0.1443], ["Cl", "4o", 0.2597, 0.233, 0.6549]], "relaxed_in": "r²SCAN+rVV10", "starting_structure": "a calculated one from the Alexandria database"}, "ground_state": {"method": "r²SCAN+rVV10", "program": "dft", "energy_above_hull_meV_per_atom": 35, "magnetic_order": "none"}, "notes_on_the_results": {"notes": ["By Löwdin's projections, Sn's valence shell holds 1.96 s and 1.28 p electrons, of which the p orbital along the axis of Vzz holds 0.40 electrons, and the two across it 0.44 each on average. These counts move charge from anions to cations, so they compare only between sites with like neighbours, and to about 0.03 electron. In our tests an imbalance of under 0.2 electron followed the gradient poorly. In a few test crystals an s electron was worth about +3.6 mm/s of shift, and a p electron −0.4."]}, "run_times": {"this_property": ["r²SCAN+rVV10 single point with electric field gradients (12 atoms, 108 k-points): 12 s on 16 vCPUs (Intel Xeon).", "r²SCAN+rVV10 single point (12 atoms, 108 k-points): 15 s on 16 vCPUs (Intel Xeon).", "Together these used 7.2 vCPU-minutes."]}}